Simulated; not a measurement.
{"formula": "AgGaTe2", "space_group": "P-4m2", "property": "lattice thermal conductivity", "of": {"temperature_K": 600}, "method": {"name": "the phonons' Boltzmann equation with three-phonon, four-phonon and isotope scattering but none by electrons, and wave-like tunnelling between branches, on forces from r²SCAN+rVV10", "program": "The DFT code, phono3py 4.13 and FourPhonon 1.3, with our own scripts for the force constants", "known_error": "In our tests near 300 K, some in PBEsol, crystals that were too anharmonic for this method or had imaginary modes came out at 0.3 to 4 times the measured value."}, "notes": ["The crystal is taken as perfectly ordered, and any mixing of its elements on one kind of site, as in a solid solution, would usually lower the conductivity, and greatly if their masses differ widely.", "The supercells' electrons are smeared by 0.2 eV, which weakens any anomaly that comes from the Fermi surface.", "Wavevectors q are in the reciprocal axes of the conventional cell.", "The values leave out spin–orbit coupling.", "The remaining notes are on the crystal's structure and ground state.", "r²SCAN+rVV10 puts Cu's and Ag's filled d levels too high, so such a compound's gap is typically 0.6 to 1.1 eV too narrow, and can close."], "caution": "Some of these results are doubtful; see the notes after them.", "values": {"conductivity_W_per_m_K": null}, "structure": {"cell": {"a": 4.306, "c": 6.51}, "sites": [["Ag", "1a", 0, 0, 0], ["Ga", "1c", 0.5, 0.5, 0.5], ["Te", "2g", 0, 0.5, 0.262]], "relaxed_in": "r²SCAN+rVV10", "starting_structure": "a calculated one from the Materials Project"}, "ground_state": {"method": "r²SCAN+rVV10", "program": "dft", "energy_above_hull_meV_per_atom": 32, "magnetic_order": "none"}, "notes_on_the_results": {"notes": ["The conductivity isn't settled, since in displacements as large as thermal motion's at 600 K the cubic forces are 31.8% of the harmonic ones, and we trust force constants of the lattice at rest only up to 30%. The fitted force constants give no imaginary phonon.", "Its phonons' widths are on average 8.9% of their frequencies, where we trust this perturbation theory only up to 8%. Without four-phonon scattering, whose calculated rates are unsure once they are so high, the mean width would be 5.9%. The solution itself came to 0.94 W/(m K), as a mean over directions. That and the figures below may be far off, and count as no values. In our tests, crystals that were too anharmonic mostly came out at 0.4 to 0.9 times their measured conductivities, but CuI at 4 times. The force constants were fitted to the forces in 128 randomly displaced supercells, without the long-range forces of Born charges, which need a gap.", "By direction, the solution came to 1.06 W/(m K) in the plane of a and b, and 0.71 along c.", "In r²SCAN+rVV10 the crystal has no gap, or one of under 0.1 eV. Heat that electrons carry, which is most of a good metal's, is left out, and so is their scattering of phonons. In our test, InAs, InSb and black phosphorus, whose calculated gaps are under 0.1 eV, came within 13% of their measured conductivities. Cu, TiC and θ-TaN came within 15% of the lattice's part in published calculations that have that scattering, but W was 4 times as high. Al was about 2 to 3.5 times as high as published even without it. TiN, HfN, TaC and NbC, which were checked for their high values, were 4 to 9 times as high as published lattice parts.", "The heat capacity is 1.36 MJ/(m³ K). In displacements as large as classical thermal motion's, the cubic forces are 32% of the harmonic ones. The strongest bonds set that figure, which says little of a loosely held atom. Over all the modes, most of which carry little heat, the phonons' widths are on average 8.9% of their frequencies, and would be 5.9% without four-phonon scattering. Four-phonon collisions make 41% of the scattering of those that carry the heat.", "Half of the heat is carried by phonons below 37 cm⁻¹, and nine tenths below 82, in a spectrum that reaches 230 and whose widest gap runs from 165 to 180. Half is carried by free paths of over 5.8 nm, in modes that hold 2.9% of the heat capacity. Half is carried by phonons that are faster than 1.5 km/s, and half by those that live longer than 3.8 ps. These medians follow whichever modes still carry the heat, so more scattering can raise them.", "By frequency, in steps of 20 cm⁻¹ from zero, the shares of the heat are 28, 27, 24, 10, 5 and 2%, with 4% above 120. By branch, counted from the lowest at each wavevector, the first 6 carry 18, 27, 21, 13, 17 and 2%, and the other 6 together 4%.", "These are the 8 modes with the largest shares of the heat on this mesh of 3,971 wavevectors, each with its number of equivalent wavevectors, its frequency, speed and lifetime, and their joint share: branch 3 at q = (1/19, 0, 0), ×4, 14 cm⁻¹, 3.4 km/s, 32 ps, 2.6%; branch 2 at q = (1/19, 0, 0), ×4, 7 cm⁻¹, 1.8 km/s, 99 ps, 2.3%; branch 1 at q = (1/19, 0, 0), ×4, 5 cm⁻¹, 1.1 km/s, 240 ps, 2.3%; branch 1 at q = (1/19, 0, 1/11), ×8, 9 cm⁻¹, 1.4 km/s, 69 ps, 2.0%; branch 3 at q = (1/19, 0, 1/11), ×8, 22 cm⁻¹, 3.3 km/s, 13 ps, 1.9%; branch 2 at q = (1/19, 0, 1/11), ×8, 9 cm⁻¹, 1.5 km/s, 57 ps, 1.8%; branch 3 at q = (0, 0, 1/11), ×2, 16 cm⁻¹, 3.4 km/s, 27 ps, 1.3%; branch 3 at q = (1/19, 1/19, 0), ×4, 18 cm⁻¹, 3.1 km/s, 22 ps, 1.3%. The modes nearest Γ also stand for the longer waves that the mesh misses, so their shares, and those of the lowest frequencies, depend on the mesh. The four-phonon rates are sampled at random, so the lifetime and share of a mode that is scattered mostly that way can be far off.", "It would be 71% higher without four-phonon scattering, the same with one isotope of each element, and 2% lower by relaxation times, which treat every collision as resisting the flow. Tunnelling between modes gives 11% of it, or 0.10 W/(m K), which is left out of the shares of the heat above. Our own correction for the longest sound waves, which phono3py's mesh samples poorly, gives 7% of the conductivity. In grains of 100 nm, whose walls scatter every phonon, it is 0.79 W/(m K), or 84% as much. Of the heat in those grains, tunnelling aside, half is carried below 41 cm⁻¹ and nine tenths below 88, and the lowest three branches carry 58%. With the bulk crystal's tunnelling, the conductivity within such a grain is 0.90 W/(m K) along a, 0.90 along b and 0.57 along c. Tunnelling isn't calculated again for the mean values without four-phonon scattering, with one isotope of each element and in grains, but is held at 0.10 W/(m K).", "By the fitted force constants, the lowest optical mode at Γ is 33 cm⁻¹, moving the atoms mostly perpendicular to c, with 46% of its kinetic energy on Te, 33% on Ag and 21% on Ga; and the lowest mode of the waves that double the cell, at M, is 20 cm⁻¹, with 59% of its kinetic energy on Ag and 41% on Te. Under 40 cm⁻¹ the fit can be off by tens of cm⁻¹, and can hide a weak instability.", "At 600 K its phonons are strongly damped. Heat then also shifts their frequencies, which is left out, and can change the value by a third or more.", "A separate calculation of its harmonic spectrum, by frozen waves, found no imaginary mode at its own wavevectors.", "The remaining notes are on the crystal's structure and ground state.", "The crystal lies 32 meV per atom above another structure of this formula, a measured one (COD 1509354) in space group I-42d."]}, "run_times": {"this_property": ["Drawing of randomly displaced supercells: 2 s on 4 vCPUs (Intel Xeon).", "r²SCAN+rVV10 single point, 132 runs: from 8 s (16 atoms, 3×3×3 k-mesh) to 72 s (32 atoms, 3×3×3 k-mesh) on 16 vCPUs, summing to 50 min.", "phono3py and FourPhonon, phonon Boltzmann transport with three-phonon scattering and randomly sampled four-phonon processes, after a fit of force constants to given forces (4 atoms, 3,971 three-phonon q-points): 2.9 min on 16 vCPUs (AMD EPYC).", "Together these used 14 vCPU-hours."]}}